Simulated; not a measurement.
{"formula": "Mn2IrSi", "space_group": "I-4m2", "property": "orbital make-up of the electronic states", "method": {"name": "r²SCAN, with Löwdin's projections of the states", "program": "our DFT code", "known_error": "In our tests on 61 crystals, our DFT code and VASP agreed within 0.05 eV on a centre and 1 point on a share nine times in ten, but another choice of orbitals often changes a share by 10 to 60% of itself, and typically moves a centre by 0.1 eV, or by 0.3 for an early metal's d and 0.7 for a metal's p."}, "notes": ["Our DFT code projects the states on free atoms' orbitals, made orthogonal by Löwdin's method, and our own script averages over energy, so counts and shares are approximate.", "A shell's centre is the mean energy of the middle 80% of its filled states, over all its element's atoms, and its marks are the means around their 10% and 90% points. Its count includes its share of the bonds, so a formally empty shell has one too.", "Energies are from the Fermi level, and states are counted down to −12 eV, or −17 for Si 3p. A shell may have gaps between its marks, so its centre is a mean and needn't be a level. Weight in a distant band can pull a mark far out, and the centre too.", "Densities of states are of both spins, and are converged to about 5%, except beside narrow peaks and in dips. Those at the Fermi level are averaged over about 0.1 eV, so beside a steep edge they take in its tail.", "The rest of the states lies in shells that aren't named, such as most elements' outer s, or in no orbital, as between the atoms. Most metals' empty p shells aren't projected on, so their neighbours' counts and shares take in part of that weight.", "These states are calculated without spin–orbit coupling, which would split Ir 5d.", "The remaining notes are on the crystal's structure and ground state.", "r²SCAN can give a metal moments that are too large, or that the real one lacks, and can choose the wrong order.", "r²SCAN's large moments on Mn made several metals' volumes over 5% too large in our tests."], "caution": "The crystal's structure or ground state is in some doubt; see the notes after the results.", "values": {"filled_shells": {"Mn 3d": {"electrons_per_atom": 5.7, "centre_eV": -3.23, "lower_mark_eV": -5.5, "upper_mark_eV": -1.3}, "Ir 5d": {"electrons_per_atom": 8.2, "centre_eV": -3.81, "lower_mark_eV": -6.2, "upper_mark_eV": -1.5}, "Si 3p": {"electrons_per_atom": 3.2, "centre_eV": -4.95, "lower_mark_eV": -7.3, "upper_mark_eV": -1.4}}, "states_at_the_fermi_level_per_eV_per_atom": 0.46, "mean_states_per_eV_per_atom_in_ranges_from_the_fermi_level": {"−1.5 to 0 eV": 0.47, "−0.3 to 0 eV": 0.35, "0 to 0.3 eV": 0.52, "0 to 1.5 eV": 0.73}, "shares_at_the_fermi_level_percent": {"Mn 3d": 60, "Ir 5d": 16, "Si 3p": 12, "the rest": 11}, "states_at_the_fermi_level_per_eV_per_atom_of_its_element": {"Mn 3d": 0.56, "Ir 5d": 0.3, "Si 3p": 0.22}}, "structure": {"cell": {"a": 3.867, "c": 7.065}, "sites": [["Mn", "2a", 0, 0, 0], ["Mn", "2c", 0, 0.5, 0.25], ["Ir", "2b", 0, 0, 0.5], ["Si", "2d", 0, 0.5, 0.75]], "relaxed_in": "r²SCAN", "starting_structure": "a calculated one from the Alexandria database"}, "ground_state": {"method": "r²SCAN", "program": "our DFT code", "energy_above_hull_meV_per_atom": 100, "magnetic_order": "antiferromagnetic", "kind_of_order_is_decided_in_this_method": false}, "notes_on_the_results": {"notes": ["Within 1.5 eV of the Fermi level the density of states, per eV and atom and averaged over about 0.1 eV, is highest (1.02) at +1.30 eV. Within 1.5 eV of the Fermi level it is lowest (0.31) at −0.25 eV.", "The remaining notes are on the crystal's structure and ground state.", "The magnetic order is undecided, since the lowest states are too close to rank with confidence.", "In its magnetic order, a distortion strains the crystal by up to 1.9% and shifts atoms by up to 0.05 Å, which is averaged out in the structure that is given."]}, "run_times": {"this_property": ["Our DFT code, r²SCAN single point with density of states (8 atoms, 11×11×11 k-mesh, 20×20×20 k-mesh for the density of states, spin-polarised): 4.1 min on 16 vCPUs (Intel Xeon)."]}}